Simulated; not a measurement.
{"formula": "Cs2Sr2NpO6", "space_group": "C2/m", "property": "magnetic ground state among collinear orders", "method": {"name": "r²SCAN+U (U = 1 eV on Np)", "program": "dft", "known_error": "Our tests don't give its error for the magnetic order of a compound of Np or Pu, and it can choose the wrong order, or give one to a crystal that really has none."}, "notes": ["The moments are spins alone, and a site's is that within a sphere whose radius is about 0.4 of its atom's shortest bond.", "A label such as O1 counts that element's sites, in the structure's order.", "The values with spin–orbit coupling rest on a further run, with no atom moved and the spins started along c. All the others leave it out. A small change in an actinide's spin doesn't show that the coupling matters little.", "The moments on neptunium are the spins alone, without the orbital moment, which opposes the spin and is usually as large or larger. The real moments on neptunium, and their order, may be quite different, or they may vanish.", "With spin–orbit coupling a gap in r²SCAN+U is usually too narrow, so it needn't be nearer the real one than the gap without."], "caution": "Some of these results are doubtful; see the notes after them.", "structure": {"cell": {"a": 6.348, "b": 10.736, "c": 7.222, "beta": 106.92}, "sites": [["Cs", "4g", 0, 0.1707, 0], ["Sr", "4h", 0, 0.3363, 0.5], ["Np", "2c", 0, 0, 0.5], ["O", "4i", 0.2198, 0, 0.3341], ["O", "8j", 0.1915, 0.1434, 0.6601]], "relaxed_in": "r²SCAN+U (U = 1 eV on Np)", "starting_structure": "a calculated one from the Alexandria database"}, "values": {"magnetic_order": "ferromagnetic", "kind_of_order_is_decided_in_this_method": false, "net_moment_μB_per_formula_unit": 1.0, "magnetisation_T": 0.05, "site_moments_μB": {"Np": 1.08, "O1": -0.05, "O2": -0.05}, "with_spin_orbit": {"sizes_of_spin_moments_μB": {"Np": 0.99}, "net_spin_moment_μB_per_formula_unit": 0.94}, "without_it_on_the_same_k_points": {"sizes_of_spin_moments_μB": {"Np": 1.08}, "net_spin_moment_μB_per_formula_unit": 1.0}, "list_of_orders": [{"order": "parallel spins", "energy_meV_per_magnetic_atom": 0}, {"order": "spins opposed in none of the Np–Np pairs at 6.24 Å and all at 7.22 Å", "energy_meV_per_magnetic_atom": 0.0}, {"order": "spins opposed in half of the Np–Np pairs at 6.24 Å and all at 7.22 Å", "energy_meV_per_magnetic_atom": 0.1}, {"order": "spins opposed in half of the Np–Np pairs at 6.24 Å and none at 7.22 Å", "energy_meV_per_magnetic_atom": 0.2}, {"order": "spins opposed in all of the Np–Np pairs at 6.24 Å and all at 7.22 Å", "energy_meV_per_magnetic_atom": 0.2}]}, "ground_state": {"method": "r²SCAN+U", "program": "dft", "energy_above_hull_meV_per_atom": 22}, "notes_on_the_results": {"notes": ["By their coarse meshes of k-points, the list's energies can be several meV off.", "The lowest orders that were compared lie within 1 meV per magnetic atom of each other, so in this method the crystal would order only below about 10 K, if at all, unless other pairs of spins couple more strongly.", "The magnetic order is undecided, since the lowest states are too close to rank with confidence. One of them has opposed spins and no net moment, and the values are for another.", "This is the lowest state found from seven collinear starts. The list's distances and energies, per Np, are from rougher runs with fewer k-points, on the structure relaxed from parallel spins. With the full k-points, and relaxed only where that promised a gain, the best other state lies within 0.1 meV per Np of it. The list leaves out further states, from +0.2 up.", "The electrons with a U may settle in several states, and this is the lowest that a search found in this cell."]}}